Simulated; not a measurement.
{"formula": "CuMnP2O7", "space_group": "C2", "property": "phonon spectrum", "method": {"name": "harmonic phonons by finite displacements in r²SCAN+U", "program": "Our DFT code for the forces and phonopy 4.13 for the interpolation, with our own scripts for the force constants and sums", "known_error": "In our tests of r²SCAN, 11 of 136 crystals with a measured structure had an imaginary mode, and in 7 crystals whose lowest mode was at 20i to 73i cm⁻¹, VASP's lay within 9 cm⁻¹ of it."}, "notes": ["The force constants are from frozen waves at 6 distinct wavevectors, on a superlattice that is at least 9 Å across.", "The LO–TO splitting is from Born charges and ε∞ found by perturbation theory in our DFT code with PBEsol+U, on the crystal as relaxed in PBEsol+U, with a U of 7 eV on Cu and 3.9 eV on Mn, so the longitudinal modes and the highest frequency are less sure than the rest.", "The optical frequencies at Γ are without the shift of the longitudinal modes.", "The zone's boundary is listed only where a wave doubles the cell.", "The dispersion's lines are in the reciprocal axes of the conventional cell, and run from Γ up to the wave that doubles the primitive cell. A point with * is interpolated, which is least sure for the lowest branches, and can make a real mode imaginary. At ζ = 0 the longitudinal modes have their shift for that direction. On a superlattice under 10 Å across, a low mode with * can be off by half or more, as one was in our test of HfVGe.", "A negative frequency is an imaginary one.", "Wavevectors q are in the reciprocal axes of the conventional cell. After ≡ comes the shortest equivalent one.", "The remaining notes are on the crystal's structure and ground state.", "r²SCAN binds monovalent Cu in oxides too weakly against divalent Cu and the metal, by about 0.1 eV for each Cu atom in our test against measurement. So it makes Cu₂O unstable against CuO and Cu, though the real one is stable.", "r²SCAN+U can choose the wrong magnetic order, or give one to a crystal that really has none."], "caution": "Some of these results are doubtful; see the notes after them.", "structure": {"cell": {"a": 6.745, "b": 8.393, "c": 4.53, "beta": 106.49}, "sites": [["Cu", "2a", 0, 0, 0], ["Mn", "2a", 0, 0.3825, 0], ["P", "4c", 0.209, 0.6932, 0.4079], ["O", "2b", 0, 0.6932, 0.5], ["O", "4c", 0.1217, 0.1874, 0.2835], ["O", "4c", 0.2147, 0.8474, 0.2308], ["O", "4c", 0.2144, 0.5466, 0.2183]], "relaxed_in": "r²SCAN+U (U = 1.7 eV on Mn)", "starting_structure": "a calculated one from the Open Quantum Materials Database"}, "values": {"has_imaginary_modes": true, "most_imaginary_frequency_cm-1": -52, "most_imaginary_at": "q = (1, 0, 1/2)", "highest_frequency_cm-1": 1194, "optical_frequencies_at_gamma_cm-1": [53, 69, 85, 136, 151, 182, 196, 197, 268, 289, 352, 353, 372, 381, 392, 405, 444, 503, 516, 524, 560, 564, 709, 925, 1026, 1028, 1037, 1101, 1107, 1123], "highest_longitudinal_frequency_at_gamma_cm-1": 1194, "frequencies_at_zone_boundary_cm-1": {"q = (1, 0, 1/2)": [-52, 49, 107, 112, 113, 113, 134, 150, 165, 179, 200, 269, 298, 340, 357, 357, 388, 389, 399, 416, 506, 519, 543, 559, 576, 719, 957, 1002, 1040, 1047, 1112, 1127, 1127], "q = (1/2, 1/2, 1/2)": [-28, 71, 86, 102, 123, 130, 154, 180, 193, 202, 236, 250, 266, 311, 325, 346, 377, 388, 398, 422, 508, 539, 553, 572, 584, 706, 927, 1021, 1039, 1053, 1115, 1123, 1135], "q = (0, 0, 1/2)": [-27, 73, 113, 117, 128, 135, 147, 160, 211, 239, 247, 250, 269, 272, 305, 346, 379, 379, 386, 444, 510, 519, 541, 573, 578, 715, 947, 1005, 1024, 1081, 1108, 1117, 1191], "q = (1, 0, 0) ≡ (0, 1, 0)": [-20, 70, 93, 106, 129, 139, 160, 165, 195, 230, 242, 244, 270, 283, 291, 367, 371, 394, 415, 442, 500, 512, 527, 560, 597, 721, 937, 1013, 1025, 1084, 1098, 1111, 1141], "q = (1/2, 1/2, 0)": [-11, 64, 75, 98, 112, 135, 160, 167, 182, 213, 225, 248, 260, 311, 333, 360, 376, 394, 421, 436, 506, 511, 563, 569, 588, 700, 944, 1018, 1033, 1052, 1108, 1120, 1141]}, "dispersion_cm-1": {"(ζ, 0, 0)": {"ζ = 0": [0, 0, 0, 69, 76, 86, 147, 152, 182, 197, 198, 283, 289, 352, 353, 372, 382, 392, 407, 444, 504, 524, 558, 564, 596, 709, 958, 1026, 1037, 1056, 1107, 1122, 1164], "ζ = 1/2*": [40, 64, 81, 89, 105, 146, 152, 163, 171, 196, 224, 246, 282, 323, 337, 351, 377, 388, 421, 434, 507, 510, 558, 574, 590, 711, 951, 1015, 1023, 1062, 1100, 1129, 1142], "ζ = 1": [-20, 70, 93, 106, 129, 139, 160, 165, 195, 230, 242, 244, 270, 283, 291, 367, 371, 394, 415, 442, 500, 512, 527, 560, 597, 721, 937, 1013, 1025, 1084, 1098, 1111, 1141]}, "(0, ζ, 0)": {"ζ = 0": [0, 0, 0, 53, 74, 85, 136, 151, 186, 196, 207, 268, 294, 352, 365, 372, 381, 400, 405, 449, 503, 516, 524, 560, 579, 709, 925, 1028, 1035, 1058, 1101, 1123, 1162], "ζ = 1/2*": [-31, 60, 75, 81, 106, 133, 146, 168, 169, 193, 241, 247, 268, 331, 344, 370, 374, 395, 408, 445, 501, 519, 520, 562, 590, 713, 930, 1020, 1028, 1071, 1105, 1113, 1152], "ζ = 1": [-20, 70, 93, 106, 129, 139, 160, 165, 195, 230, 242, 244, 270, 283, 291, 367, 371, 394, 415, 442, 500, 512, 527, 560, 597, 721, 937, 1013, 1025, 1084, 1098, 1111, 1141]}, "(0, 0, ζ)": {"ζ = 0": [0, 0, 0, 69, 82, 105, 136, 151, 182, 197, 199, 289, 317, 353, 355, 372, 384, 392, 406, 444, 510, 520, 524, 560, 564, 709, 926, 1026, 1037, 1088, 1107, 1114, 1186], "ζ = 1/4*": [-15, 56, 75, 100, 117, 119, 143, 153, 182, 196, 230, 262, 304, 316, 349, 359, 374, 385, 398, 444, 514, 520, 528, 567, 571, 712, 935, 1021, 1025, 1084, 1110, 1113, 1189], "ζ = 3/8*": [-28, 69, 108, 111, 121, 131, 142, 171, 201, 211, 240, 250, 284, 290, 324, 350, 373, 385, 389, 444, 512, 519, 537, 571, 576, 714, 943, 1010, 1024, 1082, 1109, 1116, 1191], "ζ = 1/2": [-27, 73, 113, 117, 128, 135, 147, 160, 211, 239, 247, 250, 269, 272, 305, 346, 379, 379, 386, 444, 510, 519, 541, 573, 578, 715, 947, 1005, 1024, 1081, 1108, 1117, 1191]}}, "density_of_states": {"bin_width_cm-1": 100, "percent_of_modes": [9, 18, 11, 15, 6, 15, 0, 3, 0, 3, 9, 9], "percent_imaginary": 1.9}, "mean_frequency_cm-1": null, "zero_point_energy_meV_per_atom": null, "vibrational_entropy_J_per_K_mol_atoms": null, "isochoric_heat_capacity_J_per_K_mol_atoms": null}, "ground_state": {"method": "r²SCAN+U", "program": "our DFT code", "energy_above_hull_meV_per_atom": 30, "magnetic_order": "antiferromagnetic"}, "notes_on_the_results": {"notes": ["There are imaginary modes at 5 of the 6 wavevectors that were calculated. The lowest calculated mode is 52i cm⁻¹ at q = (1, 0, 1/2). It has 83% of its kinetic energy on O. O moves furthest. So the crystal would distort at 0 K, unless zero-point motion prevents it. Heat can make such a structure stable, which harmonic phonons can't show.", "The sums over the modes don't count as values, since they need every mode to be real. With every imaginary mode, which is 1.9% of all, taken as a real one of the same size, the sums over the zone give a mean frequency of 468 cm⁻¹, a zero-point energy of 87.0 meV per atom, and at 298 K an entropy of 19.2 and a heat capacity of 16.7 J/(K·mol of atoms). The lowest gap in the spectrum runs from 449 to 498 cm⁻¹.", "The forces are those of its calculated antiferromagnetic order at 0 K.", "The remaining notes are on the crystal's structure and ground state.", "The crystal lies 30 meV per atom above another structure of this formula, one built by analogy with a form of ZnMnP₂O₇, in space group P2_1/c.", "The crystal has moments on Cu, which has no U, and in our tests on such compounds the gap in r²SCAN+U was typically a third of HSE06's."]}, "run_times": {"this_property": ["Our DFT code, r²SCAN+U single point, 155 runs (spin-polarised): from 30 s (22 atoms, 240 k-points) to 2.4 min (44 atoms, 120 k-points) on 16 vCPUs (AMD EPYC), summing to 3.7 h.", "Our DFT code, PBEsol+U single point, 4 runs (22 atoms, spin-polarised): from 7 s (24 k-points, light settings) to 18 s (45 k-points) on 4 vCPUs (AMD EPYC), summing to 55 s.", "Our DFT code, PBEsol+U single point, 2 runs (22 atoms, spin-polarised): 18 s (144 k-points) and 19 s (192 k-points) on 16 vCPUs (AMD EPYC).", "Our DFT code, PBEsol+U search for the lowest filling of the orbitals, 2 runs (22 atoms, 12 k-points, spin-polarised, light settings): 10 to 80 s each on 4 vCPUs (AMD EPYC).", "Our DFT code, PBEsol+U relaxation (22 atoms, 96 k-points, spin-polarised, 8 steps): 27 s on 16 vCPUs (AMD EPYC).", "Our DFT code, PBEsol+U single point with band energies, 2 runs (22 atoms, 144 k-points, spin-polarised): 22 s (bands at 30 k-points) and 44 s (bands at 160 k-points) on 16 vCPUs (AMD EPYC).", "Our DFT code, PBEsol+U DFPT permittivity and Born charges with their ground state (22 atoms, 96 k-points, further k-points of its own for the field's response, spin-polarised): 80 s on 16 vCPUs (AMD EPYC).", "phonopy, phonon spectrum and thermal properties from given force constants (11 atoms): 3 s on 4 vCPUs (AMD EPYC).", "phonopy, phonon density of states from given force constants (11 atoms): 2 s on 4 vCPUs (AMD EPYC).", "phonopy, phonon dispersion from given force constants (11 atoms): 1 s on 4 vCPUs (AMD EPYC).", "Together these used 60 vCPU-hours."]}}